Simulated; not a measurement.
{"material": "amorphous SiO₂/largely crystalline HfO₂ with an oxide layer of Sn, at 3.6×10¹⁴ cations/cm²", "family": "thinner and thicker dipole layers between amorphous silica and largely crystalline hafnia", "design": {"dopant": "Sn", "codopant": null, "share": 50, "cations": 4}, "added_cations_1e14_per_cm2": {"Sn": 3.63}, "method": "Learned potentials made this structure. NEP89 quenched the two films, and PET-MAD relaxed them, and then, with every mass set to 25 u, melted the middle of the stack at 5000 K, held it at 3200 K for 4.5 ps, cooled it to 1400 K in 9 ps and then to 100 K, and relaxed it. r²SCAN at 500 eV (PAW, Γ point, dipole correction) then relaxed it for up to 12 steps, towards 0.12 eV/Å. Atoms tagged 0 stayed where the potentials put them, and those tagged 2 moved as one body. The undoped stacks' and crystalline oxides' values were calculated beforehand in the DFT code, with the same PAW files. A threshold shift is the vacuum step of a blank, which is the same stack with a layer of HfO₂, less this stack's. The blank's layer has as many cations as this one. What HSE06 adds to the blank is taken from a blank with eight. No cell was tested for whether bonds still join the silica to the hafnia.", "check_against_measurements": "At this dose the method failed its check. With La, Al and Y, mean shifts from the blank were 0.165 V off, where predicting no shift gives 0.166, though the three came out in the measured order. From the stack with no layer, which wasn't the check's zero, they were 0.05 V off. The measured values were interpolated or scaled from other doses, and the other elements and quantities are unchecked at this one. No measured shift was compared for Sn.", "limits": "There is no silicon channel, gate metal or fixed charge, and the layer was put at the interface by hand. The potentials have no explicit long-range electrostatics. PET-MAD's energies favour large dipoles more than r²SCAN's do, so it probably exaggerates differences between layers. The slab's free faces can set its gap. The melt's height is fixed by an assumed volume for each oxide, which the added thickness mostly repeats.", "note": "This is one small glass. Its step scatters from glass to glass by 0.6 to 1.2 V, depending on the layer, so only the mean of many is a prediction. A state's shares are as the DFT code divides it among the atoms, and another division would give other shares.", "zero_of_the_shifts": "The blank only adds HfO₂ to HfO₂, which should shift nothing, yet its vacuum step lies 0.21 ± 0.05 V from that of the stack with no layer, for an unknown cause. So the zero of these shifts is unsure by about that much, and those from the blank were mostly more negative than the measured ones. This layer's mean shift is negative from the blank and positive from the stack with no layer, so the calculation doesn't show which way it moves a threshold.", "threshold_shift_of_all_cells_V": {"mean": -0.082, "standard_error": 0.066, "cells": 118, "mean_from_the_stack_with_no_layer": 0.111}, "r2SCAN": {"vacuum_step_hafnia_less_silica_eV": -0.911, "slab_gap_eV": 0.785, "highest_filled_state_shares": {"O": 0.94, "Si": 0.0, "Hf": 0.06, "Sn": 0.0}, "lowest_empty_state_shares": {"O": 0.58, "Si": 0.02, "Hf": 0.01, "Sn": 0.39}, "threshold_shift_V": -0.761, "largest_force_left_eV_per_angstrom": 0.631, "dopants": {"Sn": {"effective_coordination_number": 4.03, "oxygen_bond_angstrom": 1.97, "share_of_its_oxygens_on_Si": 0.73, "share_of_its_oxygens_on_Hf": 0.2}}, "Si_O_Si_bridges": 39, "oxygens_on_one_Si": 18, "O_O_bonds": 0}, "structure_from_the_learned_potentials": {"cell_angstrom": [10.5, 10.5, 28.0], "elements": "O Si O O O O O O O O O O O Si Si Si O O Si Si O O O O Si Si O Si Si O Si O Si O O O O Si O Si Si O O O Si O O O O O Si O O O O O O O Si O Si O Si O O Si Si Si Si O O O Hf O O Hf Hf O O O O O O O O O O O O Hf O O O Hf O Hf O O O O O O Hf O Hf O O Hf Hf Hf O O Hf O O O Hf Hf O O O O Hf O Hf Hf O Hf O Hf O Hf O O Hf Hf O O O Hf O O O Hf Sn O Sn Sn O O O O O O Sn O", "tags": "011001110001000011001101111100011001001110000010100101100001111000110011111211222221112122211112112122211122112122221122112121221122211222111212111111111111", "positions_angstrom": [[9.02, 7.674, 6.067], [1.08, 9.876, 15.427], [1.511, 3.396, 17.115], [6.569, 7.898, 8.677], [5.704, 0.952, 7.718], [1.565, 0.096, 14.048], [3.956, 1.634, 15.597], [2.633, 1.691, 9.811], [7.184, 9.766, 6.129], [5.627, 4.313, 5.501], [6.888, 3.154, 7.385], [3.921, 3.854, 11.019], [9.786, 10.264, 6.026], [10.114, 6.482, 6.405], [3.222, 9.884, 6.347], [6.782, 3.162, 5.757], [10.011, 7.348, 12.724], [10.077, 9.628, 11.374], [4.653, 4.762, 6.766], [9.652, 3.538, 6.041], [5.583, 5.91, 10.297], [0.541, 7.41, 10.299], [3.261, 10.345, 7.899], [6.064, 2.657, 9.713], [5.512, 2.205, 15.818], [2.017, 7.842, 9.777], [1.962, 9.497, 9.794], [9.902, 8.028, 11.236], [9.175, 4.836, 8.663], [6.327, 1.685, 5.267], [5.993, 0.391, 6.194], [7.081, 10.063, 10.118], [1.473, 1.558, 13.349], [0.166, 2.249, 5.9], [3.303, 5.57, 6.342], [1.392, 3.699, 11.185], [5.41, 5.811, 7.732], [2.508, 6.942, 6.759], [5.804, 1.173, 11.769], [6.591, 2.476, 11.231], [7.744, 8.783, 9.373], [2.224, 7.022, 8.351], [3.272, 8.268, 6.266], [9.987, 6.098, 7.997], [8.67, 9.215, 6.557], [1.891, 0.118, 5.726], [8.468, 7.816, 10.478], [4.352, 3.371, 7.603], [8.225, 2.118, 11.432], [10.084, 5.055, 5.595], [0.534, 0.724, 6.429], [9.61, 4.433, 10.124], [1.067, 7.062, 6.047], [1.241, 2.76, 14.385], [4.141, 5.985, 18.886], [8.748, 9.251, 8.179], [8.274, 3.358, 5.185], [9.363, 3.619, 7.625], [5.638, 2.512, 8.192], [6.298, 3.907, 11.923], [6.202, 10.087, 11.541], [6.35, 0.798, 15.644], [5.078, 4.937, 11.482], [4.597, 10.316, 5.627], [0.81, 0.624, 8.059], [6.348, 6.304, 8.932], [2.696, 2.778, 11.075], [0.637, 7.25, 13.904], [2.168, 0.381, 8.948], [7.698, 5.417, 8.927], [0.189, 0.281, 16.383], [0.349, 8.421, 15.097], [0.102, 6.78, 16.933], [7.05, 8.63, 19.218], [2.387, 9.476, 16.338], [1.963, 0.74, 22.382], [2.336, 5.147, 18.371], [8.388, 9.214, 16.601], [3.712, 7.139, 22.814], [3.712, 9.946, 22.754], [7.211, 9.948, 22.762], [7.214, 1.89, 22.812], [3.713, 4.697, 22.759], [4.29, 8.974, 14.15], [7.33, 3.693, 19.18], [5.715, 3.482, 14.886], [8.953, 4.744, 20.806], [4.987, 9.089, 11.454], [8.961, 7.465, 20.998], [8.962, 0.743, 22.384], [5.461, 9.992, 20.801], [3.924, 0.307, 17.796], [5.534, 2.565, 17.417], [2.272, 9.77, 18.536], [9.289, 2.536, 16.204], [1.963, 5.991, 22.386], [9.49, 5.044, 16.745], [0.386, 8.915, 18.878], [8.952, 9.992, 20.8], [7.322, 9.77, 12.659], [7.21, 4.699, 22.768], [5.462, 4.743, 20.805], [5.464, 0.742, 22.386], [0.352, 5.968, 14.872], [5.484, 4.349, 18.564], [3.694, 8.558, 19.206], [3.712, 1.887, 22.812], [0.213, 3.328, 21.286], [8.414, 0.574, 16.041], [10.464, 2.041, 17.837], [1.96, 4.739, 20.804], [9.166, 0.592, 14.262], [3.714, 8.577, 21.283], [1.963, 2.213, 20.995], [5.463, 7.464, 21.001], [1.96, 9.988, 20.799], [3.273, 2.229, 17.534], [5.436, 7.568, 18.529], [0.21, 9.947, 22.752], [0.213, 7.139, 22.812], [1.686, 1.205, 18.501], [8.865, 0.767, 18.137], [0.213, 8.576, 21.282], [5.239, 8.397, 16.795], [7.213, 3.333, 21.289], [8.843, 9.214, 18.515], [7.214, 7.141, 22.815], [3.713, 3.328, 21.286], [10.207, 3.41, 19.171], [4.434, 9.887, 15.858], [0.214, 1.888, 22.811], [8.961, 5.993, 22.389], [5.465, 2.215, 21.0], [6.68, 5.938, 18.192], [8.824, 5.136, 18.703], [5.464, 5.992, 22.39], [8.963, 2.216, 20.998], [0.211, 4.697, 22.757], [4.703, 5.944, 12.708], [10.281, 3.933, 15.134], [3.634, 3.371, 19.189], [1.962, 7.462, 20.997], [3.893, 4.366, 16.937], [7.212, 8.582, 21.286], [10.0, 3.419, 11.682], [2.78, 1.833, 12.422], [3.878, 7.838, 12.556], [3.908, 4.587, 14.848], [0.422, 5.782, 18.73], [3.119, 7.322, 10.794], [9.009, 7.164, 18.148], [0.176, 1.563, 12.272], [2.059, 6.567, 17.031], [2.124, 7.343, 13.399], [8.959, 0.349, 12.388], [9.38, 4.028, 13.411]]}, "structure_after_r2SCAN": {"cell_angstrom": [10.5, 10.5, 28.0], "elements": "O Si O O O O O O O O O O O Si Si Si O O Si Si O O O O Si Si O Si Si O Si O Si O O O O Si O Si Si O O O Si O O O O O Si O O O O O O O Si O Si O Si O O Si Si Si Si O O O Hf O O Hf Hf O O O O O O O O O O O O Hf O O O Hf O Hf O O O O O O Hf O Hf O O Hf Hf Hf O O Hf O O O Hf Hf O O O O Hf O Hf Hf O Hf O Hf O Hf O O Hf Hf O O O Hf O O O Hf Sn O Sn Sn O O O O O O Sn O", "tags": "011001110001000011001101111100011001001110000010100101100001111000110011111211222221112122211112112122211122112122221122112121221122211222111212111111111111", "positions_angstrom": [[9.02, 7.674, 6.067], [1.03, 9.949, 15.378], [1.359, 3.501, 17.014], [6.569, 7.898, 8.677], [5.704, 0.952, 7.718], [1.622, 0.21, 14.058], [3.87, 1.603, 15.455], [2.617, 1.7, 9.782], [7.184, 9.766, 6.129], [5.627, 4.313, 5.501], [6.888, 3.154, 7.385], [3.924, 3.835, 10.895], [9.786, 10.264, 6.026], [10.114, 6.482, 6.405], [3.222, 9.884, 6.347], [6.782, 3.162, 5.757], [10.025, 7.389, 12.688], [10.113, 9.662, 11.315], [4.653, 4.762, 6.766], [9.652, 3.538, 6.041], [5.584, 5.947, 10.35], [0.543, 7.419, 10.278], [3.261, 10.345, 7.899], [6.085, 2.651, 9.71], [5.395, 2.197, 15.649], [2.011, 7.846, 9.755], [2.002, 9.499, 9.818], [9.908, 8.062, 11.203], [9.175, 4.836, 8.663], [6.327, 1.685, 5.267], [5.993, 0.391, 6.194], [7.073, 10.073, 10.092], [1.539, 1.666, 13.344], [0.166, 2.249, 5.9], [3.303, 5.57, 6.342], [1.415, 3.747, 11.174], [5.41, 5.811, 7.732], [2.508, 6.942, 6.759], [5.809, 1.166, 11.765], [6.629, 2.441, 11.212], [7.743, 8.789, 9.361], [2.224, 7.022, 8.351], [3.272, 8.268, 6.266], [9.987, 6.098, 7.997], [8.67, 9.215, 6.557], [1.891, 0.118, 5.726], [8.47, 7.837, 10.473], [4.352, 3.371, 7.603], [8.251, 2.123, 11.447], [10.084, 5.055, 5.595], [0.534, 0.724, 6.429], [9.59, 4.415, 10.129], [1.067, 7.062, 6.047], [1.417, 2.944, 14.318], [3.974, 5.947, 18.667], [8.748, 9.251, 8.179], [8.274, 3.358, 5.185], [9.363, 3.619, 7.625], [5.638, 2.512, 8.192], [6.306, 3.884, 11.894], [6.238, 10.091, 11.526], [6.329, 0.874, 15.606], [5.085, 4.839, 11.39], [4.597, 10.316, 5.627], [0.81, 0.624, 8.059], [6.348, 6.304, 8.932], [2.678, 2.785, 11.015], [0.604, 7.276, 13.9], [2.168, 0.381, 8.948], [7.698, 5.417, 8.927], [0.162, 0.341, 16.363], [0.328, 8.513, 14.982], [-0.078, 6.925, 16.944], [6.871, 8.663, 19.124], [2.307, 9.479, 16.303], [1.803, 0.748, 22.295], [2.034, 5.194, 18.414], [8.418, 9.21, 16.508], [3.552, 7.147, 22.727], [3.552, 9.954, 22.667], [7.051, 9.956, 22.675], [7.054, 1.898, 22.726], [3.553, 4.705, 22.672], [4.202, 9.014, 14.106], [7.193, 3.689, 19.09], [5.636, 3.344, 14.514], [8.792, 4.751, 20.719], [5.029, 9.066, 11.453], [8.801, 7.473, 20.911], [8.802, 0.751, 22.297], [5.301, 9.999, 20.714], [3.802, 0.39, 17.72], [5.286, 2.841, 17.141], [2.101, 9.81, 18.508], [9.284, 2.546, 16.09], [1.803, 5.999, 22.3], [9.414, 5.099, 16.732], [0.24, 8.924, 18.733], [8.791, 10.0, 20.713], [7.364, 9.79, 12.634], [7.05, 4.707, 22.681], [5.301, 4.751, 20.718], [5.304, 0.75, 22.299], [0.285, 6.051, 14.9], [5.402, 4.386, 18.567], [3.529, 8.578, 19.1], [3.552, 1.895, 22.725], [0.053, 3.336, 21.199], [8.395, 0.564, 15.952], [10.305, 2.053, 17.812], [1.8, 4.747, 20.717], [9.268, 0.429, 14.232], [3.554, 8.585, 21.196], [1.803, 2.22, 20.908], [5.303, 7.472, 20.914], [1.8, 9.996, 20.712], [3.089, 2.247, 17.376], [5.265, 7.593, 18.471], [0.05, 9.955, 22.665], [0.053, 7.147, 22.725], [1.576, 1.274, 18.409], [8.731, 0.786, 18.044], [0.053, 8.584, 21.195], [5.179, 8.446, 16.735], [7.052, 3.341, 21.202], [8.673, 9.23, 18.475], [7.054, 7.149, 22.728], [3.553, 3.336, 21.199], [10.132, 3.463, 19.098], [4.305, 9.906, 15.864], [0.054, 1.896, 22.724], [8.801, 6.001, 22.302], [5.305, 2.223, 20.913], [6.527, 5.962, 18.138], [8.677, 5.21, 18.663], [5.304, 6.0, 22.303], [8.803, 2.224, 20.911], [0.051, 4.705, 22.67], [4.536, 5.701, 12.773], [10.366, 4.008, 15.214], [3.461, 3.453, 18.942], [1.802, 7.47, 20.91], [3.604, 4.726, 16.255], [7.052, 8.59, 21.199], [10.029, 3.47, 11.715], [2.838, 1.885, 12.38], [3.721, 8.02, 12.508], [4.157, 4.635, 14.454], [0.212, 5.924, 18.789], [3.116, 7.303, 10.794], [8.779, 7.201, 18.116], [0.215, 1.624, 12.31], [1.84, 6.662, 17.112], [2.125, 7.218, 13.413], [9.011, 0.364, 12.358], [9.474, 4.075, 13.449]]}, "run_times": ["melt and quench of 2 cells with the learned potential PET-MAD, 64 runs (156 atoms): 2,024 to 5,084 s each on 4 vCPUs (AMD EPYC, Intel Xeon).", "r²SCAN relaxation, 128 runs (156 atoms): 91 to 918 s each on 16 vCPUs (AMD EPYC, Intel Xeon).", "HSE06 single point, 4 runs (156 atoms): 401 to 711 s each on 16 vCPUs (AMD EPYC, Intel Xeon)."]}